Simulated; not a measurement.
{"formula": "CeNd2PmN4", "space_group": "P2/m", "property": "magnetic ground state among collinear orders", "method": {"name": "r²SCAN", "program": "our DFT code", "known_error": "On compounds of Ce, Yb and the actinides in our tests, it told rightly whether a magnet has a net moment or is an antiferromagnet in 29 of 41, and gave moments to 30 of 43 that have no magnetic order. Its competing phases and elements may have used any of our builds. Put on one zero, their energies agreed within 0.13 meV per atom in nine of ten, but about one magnetic run in fifty ended in another state."}, "notes": ["The moments are spins alone, and a site's is that within a sphere whose radius is about 0.4 of its atom's shortest bond.", "The polarisation is averaged over about 0.1 eV.", "Nd and Pm are calculated as trivalent, with their 4f electrons held in the core, so those moments and levels are left out. Their PAW files are pslibrary's, regenerated with an added f projector that was set by agreement with VASP.", "r²SCAN leaves the 4f electron of trivalent Ce at the Fermi level, which can make an insulator a metal. A partly filled 4f shell has several states in r²SCAN, and a calculation can end in one that is up to 0.1 eV per atom above the lowest.", "The moment on Ce is the spin alone, without the orbital moment, which opposes the spin and is usually larger."], "caution": "Some of these results are doubtful; see the notes after them.", "structure": {"cell": {"a": 6.255, "b": 3.618, "c": 6.258, "beta": 109.34}, "sites": [["Ce", "1a", 0, 0, 0], ["Nd", "1f", 0, 0.5, 0.5], ["Nd", "1g", 0.5, 0, 0.5], ["Pm", "1e", 0.5, 0.5, 0], ["N", "2m", 0.2464, 0, 0.757], ["N", "2n", 0.2432, 0.5, 0.2414]], "relaxed_in": "r²SCAN", "starting_structure": "a calculated one from the Alexandria database"}, "values": {"magnetic_order_without_the_4f_moments_of_Nd_and_Pm": "ferromagnetic", "kind_of_order_is_decided_in_this_method": false, "net_moment_without_the_4f_moments_of_Nd_and_Pm_μB_per_formula_unit": 0.47, "magnetisation_without_the_4f_moments_of_Nd_and_Pm_T": 0.041, "site_moments_without_the_4f_moments_of_Nd_and_Pm_μB": {"Ce": 0.41}, "spin_polarisation_at_fermi_level_percent_without_the_4f_moments_of_Nd_and_Pm": 72, "list_of_orders": [{"order": "spins opposed in none of the Ce–Ce pairs at 3.62 Å and all at 6.26 Å", "energy_meV_per_magnetic_atom": -3.2}, {"order": "parallel spins", "energy_meV_per_magnetic_atom": 0}, {"order": "spins opposed in none of the Ce–Ce pairs at 3.62 Å and half at 6.26 Å", "energy_meV_per_magnetic_atom": 2.8}, {"order": "spins opposed in all of the Ce–Ce pairs at 3.62 Å and none at 6.26 Å", "energy_meV_per_magnetic_atom": 4.2}]}, "ground_state": {"method": "r²SCAN", "program": "our DFT code", "energy_above_hull_meV_per_atom": 4}, "notes_on_the_results": {"notes": ["By their coarse meshes of k-points, the list's energies can be several meV off.", "The magnetic order is undecided, since the lowest states are too close to rank with confidence. One of them has opposed spins and no net moment, and the values are for another. DFT often gives a metal weak moments, outside its 4f shells, that the real one lacks, so this one's may not be real. In the real crystal, ordered 4f spins can induce such weak moments, and set their order.", "This is the lowest state found from ten collinear starts. The list's distances and energies, per Ce, are from rougher runs with fewer k-points, on the structure relaxed from parallel spins. With the full k-points, and relaxed only where that promised a gain, the best other state lies 0.6 meV per Ce higher. The list leaves out further states, from +8.3 up."]}}